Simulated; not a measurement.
{"formula": "CaAsP2", "space_group": "P-1", "property": "phonon spectrum", "method": {"name": "harmonic phonons by finite displacements in r²SCAN", "program": "The DFT code for the forces and phonopy 4.13 for the interpolation, with our own scripts for the force constants and sums", "known_error": "In our tests on crystals that r²SCAN makes metals without moments, the entropy at 298 K was typically 2% from the measured one and at worst 13% too low (13 crystals), the highest optical frequency at Γ, without any longitudinal shift, typically 4% and at worst 14% (14), and the zone's boundary wasn't tested."}, "notes": ["The force constants are from frozen waves at 8 distinct wavevectors, on a superlattice that is at least 11 Å across.", "The electrons are smeared by 0.15 eV, which weakens any anomaly that comes from the Fermi surface.", "The sums over the modes are given whether or not the crystal survives to each temperature, and leave out anharmonicity, thermal expansion and the electrons' part.", "The k-points can move a metal's low modes far: in our tests a denser mesh raised one by half in one metal, and made a large imaginary one real in another.", "An instability that the Fermi surface causes between the calculated wavevectors could be missed, as could a weak one to a uniform strain.", "The Debye temperature is that of a Debye spectrum with the same mean frequency, and can lie far from the usual one, which rests on the sound waves.", "The dispersion's lines are in the reciprocal axes of the conventional cell, and run from Γ up to the wave that doubles the primitive cell. A point with * is interpolated, which is least sure for the lowest branches, and can make a real mode imaginary.", "Wavevectors q are in the reciprocal axes of the conventional cell."], "caution": "Some of these results are doubtful; see the notes after them.", "values": {"has_imaginary_modes": false, "highest_frequency_cm-1": 451, "optical_frequencies_at_gamma_cm-1": [77, 81, 128, 133, 146, 149, 154, 169, 198, 204, 211, 222, 238, 255, 289, 328, 328, 391, 430, 432, 451], "frequencies_at_zone_boundary_cm-1": {"q = (0, 1/2, 0)": [48, 56, 73, 91, 105, 112, 125, 130, 154, 166, 180, 190, 201, 211, 230, 244, 268, 276, 328, 331, 386, 432, 432, 447], "q = (1/2, 0, 0)": [60, 74, 85, 107, 116, 117, 129, 152, 153, 167, 170, 199, 204, 213, 236, 236, 242, 265, 323, 327, 415, 419, 441, 441], "q = (0, 0, 1/2)": [69, 71, 90, 93, 116, 122, 135, 151, 154, 168, 171, 194, 205, 206, 214, 234, 265, 274, 322, 323, 390, 433, 434, 451], "q = (1/2, 1/2, 0)": [74, 87, 93, 96, 113, 118, 125, 157, 159, 166, 171, 195, 198, 223, 227, 235, 243, 264, 327, 327, 416, 417, 438, 439], "q = (0, 1/2, 1/2)": [77, 87, 91, 102, 116, 124, 135, 146, 150, 154, 185, 192, 199, 209, 225, 226, 267, 276, 321, 322, 386, 432, 433, 451], "q = (1/2, 0, 1/2)": [80, 93, 106, 120, 127, 131, 132, 136, 150, 161, 179, 195, 204, 212, 217, 230, 237, 277, 324, 327, 414, 415, 435, 441], "q = (1/2, 1/2, 1/2)": [83, 98, 106, 116, 132, 132, 135, 138, 145, 153, 172, 195, 202, 208, 228, 240, 247, 273, 321, 330, 415, 417, 434, 439]}, "dispersion_cm-1": {"(ζ, 0, 0)": {"ζ = 0": [0, 0, 0, 77, 81, 128, 133, 146, 149, 154, 169, 198, 204, 211, 222, 238, 255, 289, 328, 328, 391, 430, 432, 451], "ζ = 1/8*": [22, 25, 47, 77, 85, 124, 135, 141, 153, 155, 170, 197, 205, 212, 222, 238, 255, 286, 327, 329, 393, 430, 432, 450], "ζ = 1/4*": [41, 48, 85, 88, 90, 121, 133, 139, 155, 160, 170, 196, 207, 214, 223, 238, 254, 277, 325, 328, 399, 428, 433, 448], "ζ = 3/8*": [55, 65, 89, 99, 112, 119, 131, 143, 154, 164, 171, 197, 206, 215, 229, 237, 249, 268, 324, 327, 408, 424, 437, 445], "ζ = 1/2": [60, 74, 85, 107, 116, 117, 129, 152, 153, 167, 170, 199, 204, 213, 236, 236, 242, 265, 323, 327, 415, 419, 441, 441]}, "(0, ζ, 0)": {"ζ = 0": [0, 0, 0, 77, 81, 128, 133, 146, 149, 154, 169, 198, 204, 211, 222, 238, 255, 289, 328, 328, 391, 430, 432, 451], "ζ = 1/8*": [16, 26, 43, 73, 84, 128, 131, 141, 147, 156, 173, 195, 205, 211, 223, 238, 257, 288, 328, 329, 390, 430, 433, 450], "ζ = 1/4*": [30, 48, 69, 77, 88, 124, 130, 134, 143, 160, 178, 193, 206, 209, 229, 238, 262, 284, 328, 330, 388, 430, 433, 449], "ζ = 3/8*": [42, 56, 73, 85, 102, 117, 127, 131, 147, 164, 181, 191, 203, 210, 231, 241, 267, 278, 328, 331, 386, 431, 433, 448], "ζ = 1/2": [48, 56, 73, 91, 105, 112, 125, 130, 154, 166, 180, 190, 201, 211, 230, 244, 268, 276, 328, 331, 386, 432, 432, 447]}, "(0, 0, ζ)": {"ζ = 0": [0, 0, 0, 77, 81, 128, 133, 146, 149, 154, 169, 198, 204, 211, 222, 238, 255, 289, 328, 328, 391, 430, 432, 451], "ζ = 1/8*": [20, 24, 41, 83, 86, 128, 131, 146, 148, 155, 169, 197, 203, 216, 221, 235, 256, 288, 327, 328, 391, 430, 433, 451], "ζ = 1/4*": [40, 47, 74, 90, 101, 124, 130, 145, 151, 157, 170, 196, 202, 216, 225, 229, 258, 283, 324, 326, 391, 431, 433, 451], "ζ = 3/8*": [57, 66, 87, 94, 117, 120, 130, 150, 153, 162, 172, 195, 202, 211, 219, 232, 262, 277, 322, 324, 391, 432, 434, 451], "ζ = 1/2": [69, 71, 90, 93, 116, 122, 135, 151, 154, 168, 171, 194, 205, 206, 214, 234, 265, 274, 322, 323, 390, 433, 434, 451]}}, "density_of_states": {"bin_width_cm-1": 25, "percent_of_modes": [0, 1, 4, 9, 9, 11, 10, 6, 10, 7, 5, 2, 3, 5, 0, 2, 3, 11, 0]}, "mean_frequency_cm-1": 220, "mean_frequency_by_element_cm-1": {"Ca": 161, "As": 159, "P": 280}, "debye_temperature_of_the_mean_frequency_K": 422, "widest_gap_cm-1": 55, "branch_groups": [{"branches": 18, "range_cm-1": [0, 289], "kinetic_energy_percent": {"P": 36, "Ca": 33, "As": 31}}, {"branches": 2, "range_cm-1": [320, 331], "kinetic_energy_percent": {"P": 81, "As": 17}}, {"branches": 4, "range_cm-1": [386, 451], "kinetic_energy_percent": {"P": 99}}], "zero_point_energy_meV_per_atom": 40.9, "vibrational_free_energy_meV_per_atom": {"50 K": 41, "100 K": 38, "200 K": 23, "298 K": -2, "600 K": -120, "1000 K": -334}, "vibrational_entropy_J_per_K_mol_atoms": {"50 K": 2.4, "100 K": 8.6, "200 K": 20.1, "298 K": 28.6, "600 K": 45.0, "1000 K": 57.5}, "isochoric_heat_capacity_J_per_K_mol_atoms": {"50 K": 5.4, "100 K": 12.8, "200 K": 19.9, "298 K": 22.3, "600 K": 24.2, "1000 K": 24.7}, "isochoric_specific_heat_at_298_K_J_per_g_K": 0.505, "mean_on_site_force_constant_N_per_m": {"Ca": 67, "As": 140, "P": 171}, "rms_displacement_along_one_axis_at_298_K_Å": {"Ca": 0.107, "As": 0.095, "P": 0.093}, "rms_displacement_along_one_axis_at_0_K_Å": {"Ca": 0.055, "As": 0.043, "P": 0.051}, "rms_displacement_by_axis_at_298_K_Å": {"Ca": {"a": 0.094, "b": 0.112, "c": 0.113}, "As": {"a": 0.092, "b": 0.098, "c": 0.098}, "P": {"a": 0.088, "b": 0.094, "c": 0.102}}}, "structure": {"cell": {"a": 5.667, "b": 5.746, "c": 5.797, "alpha": 69.44, "beta": 79.84, "gamma": 75.61}, "sites": [["Ca", "2i", 0.1826, 0.1389, 0.1477], ["As", "2i", 0.3597, 0.6883, 0.8885], ["P", "2i", 0.0972, 0.302, 0.5975], ["P", "2i", 0.4883, 0.3042, 0.513]], "relaxed_in": "r²SCAN", "starting_structure": "a calculated one, made by putting other elements into a structure from the Materials Project or the Crystallography Open Database and relaxing it with the learned potential PET-OMat"}, "ground_state": {"method": "r²SCAN", "program": "dft", "energy_above_hull_meV_per_atom": 9, "magnetic_order": "none"}, "notes_on_the_results": {"notes": ["The zone's boundary is listed only where a wave doubles the cell. The softest mode there has 64% of its kinetic energy on As and 34% on P, and moves the atoms mostly along c.", "It's calculated as a metal, without LO–TO splitting, so if the real crystal has a gap, the top of each band of modes may be too low.", "The remaining notes are on the crystal's structure and ground state.", "The ground state's bands, in r²SCAN, touch or overlap only slightly, and that functional can close a real gap."]}, "run_times": {"this_property": ["r²SCAN single point, 109 runs: from 18 s (8 atoms, 640 k-points) to 51 s (16 atoms, 320 k-points) on 16 vCPUs (AMD EPYC), summing to 62 min.", "phonopy, phonon spectrum and thermal properties from given force constants (8 atoms): 2 s on 4 vCPUs (AMD EPYC).", "phonopy, phonon density of states from given force constants (8 atoms): 2 s on 4 vCPUs (AMD EPYC).", "phonopy, phonon dispersion from given force constants (8 atoms): 2 s on 4 vCPUs (AMD EPYC).", "Together these used 17 vCPU-hours."]}}